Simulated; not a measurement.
{"formula": "CeFe4P12", "space_group": "Im-3", "property": "Mössbauer parameters", "of": {"nucleus": "57Fe"}, "method": {"name": "r²SCAN", "program": "dft", "known_error": "In our tests its isomer shifts missed 37 measured ones by 0.07 mm/s on average, and its splittings were typically a quarter off, but far more in FeSi, FeP and FeSe and where d orbitals are nearly degenerate."}, "notes": ["The parameters are for atoms at rest. Velocities are for the γ ray of 14.41 keV. The splitting has the sign of eQVzz, for the excited level's tabulated quadrupole moment Q of +160 mb (Stone, IAEA, INDC(NDS)-0833, 2021).", "The isomer shift is against α-iron, at room temperature, from the density at the nucleus by a straight line that is fitted to the measured shifts of 37 sites.", "Spin–orbit coupling is left out, which can move the gradients at and beside Ce. In our tests it moved some heavy elements' by next to nothing, and Bi's in Bi₂Se₃ by over half.", "The remaining notes are on the crystal's structure and ground state.", "r²SCAN leaves the 4f electron of trivalent Ce at the Fermi level, which can make an insulator a metal. A partly filled 4f shell has several states in r²SCAN, and a calculation can end in one that is up to 0.1 eV per atom above the lowest."], "values": {"sites": {"Fe": {"isomer_shift_mm_per_s": -0.01, "quadrupole_splitting_mm_per_s": 0.32, "Vzz_1e21_V_per_m2": 1.93, "asymmetry": 0, "Vzz_axis": "along ⟨111⟩"}}}, "structure": {"cell": {"a": 7.761}, "sites": [["Ce", "2a", 0, 0, 0], ["Fe", "8c", 0.25, 0.25, 0.25], ["P", "24g", 0, 0.151, 0.3513]], "relaxed_in": "r²SCAN", "starting_structure": "a calculated one from the Materials Project"}, "ground_state": {"method": "r²SCAN", "program": "dft", "energy_above_hull_meV_per_atom": 0, "magnetic_order": "none"}, "notes_on_the_results": {"notes": ["By Löwdin's projections, Fe's d orbitals hold 7.11 electrons, and dxy + dx²−y² − (dxz + dyz)/2 − dz² is −0.02, with z along the axis of Vzz. These counts move charge from anions to cations, so they compare only between sites with like neighbours, and to about 0.03 electron. A positive imbalance makes Vzz more positive, but uneven p orbitals, which aren't counted, often outweigh it.", "The remaining notes are on the crystal's structure and ground state.", "At its size, the gap in r²SCAN is typically 20 to 40% too narrow, by our tests, and can be under half the real one."]}, "run_times": {"this_property": ["r²SCAN single point with electric field gradients (17 atoms, 6×6×6 k-mesh): 18 s on 4 vCPUs (AMD EPYC).", "r²SCAN single point (17 atoms, 6×6×6 k-mesh): 19 s on 4 vCPUs (AMD EPYC).", "Together these used 2.5 vCPU-minutes."]}}